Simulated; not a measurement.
{"formula": "RbKPb2As2", "space_group": "P3m1", "property": "effective masses", "method": {"name": "r²SCAN+rVV10 without spin–orbit coupling or phonons, as the bare bands' conductivity masses, averaged over each edge's carriers at 300 K", "program": "The DFT code and BoltzTraP2 26.3.1"}, "notes": ["A carrier's mass is the harmonic mean over directions.", "The distance to the next band is the least at one k-point, among the states within 0.1 eV of the edge.", "Spin–orbit coupling on its heavy atoms can change the masses markedly.", "Coordinates of k are in the reciprocal axes of the conventional cell.", "The remaining notes are on the crystal's structure and ground state.", "The ground state's two gaps alone don't show whether spin–orbit coupling has inverted the bands.", "Without spin–orbit coupling, the gap in r²SCAN+rVV10 of a compound of Pb, Bi or Po can be far wider than the real one, as it is in PbTe and Bi₂Te₃.", "With spin–orbit coupling a gap in r²SCAN+rVV10 is usually too narrow, unless the bands are inverted, so it needn't be nearer the real one than the gap without."], "caution": "Some of these results are doubtful; see the notes after them.", "values": {"electron_mass_mₑ": 0.27, "electron_masses_by_direction_mₑ": {"in the ab plane": 0.22, "along c": 0.46}, "electron_density_of_states_mass_mₑ": 0.29, "effective_density_of_conduction_states_at_300_K_per_cm3": 3.8e+18, "conduction_bottom_at": "Γ", "distance_to_the_next_conduction_band_eV": 0.28, "hole_mass_mₑ": 0.44, "hole_masses_by_direction_mₑ": {"in the ab plane": 0.64, "along c": 0.27}, "hole_density_of_states_mass_mₑ": 1.5, "effective_density_of_valence_states_at_300_K_per_cm3": 4.4e+19, "valence_top_at": "near k = (0.06, 0.04, 0)", "distance_to_the_next_valence_band_eV": 0.55}, "structure": {"cell": {"a": 4.286, "c": 12.649}, "sites": [["Rb", "1a", 0, 0, 0], ["K", "1b", "1/3", "2/3", 0.5006], ["Pb", "1c", "2/3", "1/3", 0.2283], ["Pb", "1c", "2/3", "1/3", 0.7143], ["As", "1a", 0, 0, 0.3354], ["As", "1b", "1/3", "2/3", 0.8209]], "relaxed_in": "r²SCAN+rVV10", "starting_structure": "a calculated one from the Open Quantum Materials Database"}, "ground_state": {"method": "r²SCAN+rVV10", "program": "dft", "energy_above_hull_meV_per_atom": 0, "magnetic_order": "none"}, "notes_on_the_results": {"notes": ["Spin–orbit coupling may invert these bands, which would make these masses false."], "on_the_method": {"known_error": "Spin–orbit coupling takes much of this crystal's gap, so these masses can be far off, which our tests don't cover."}}, "run_times": {"this_property": ["r²SCAN+rVV10 single point with band energies, 2 runs (6 atoms, 144 k-points): 4 s (bands at 1 k-point) and 21 s (bands at 50 k-points) on 4 vCPUs.", "r²SCAN+rVV10 single point with band energies, 4 runs (6 atoms, 144 k-points): from 6 s (bands at 320 k-points) to 10 s (bands at 173 k-points) on 16 vCPUs, summing to 34 s.", "BoltzTraP2, band interpolation and Boltzmann transport (6 atoms, 3 bands, 348 irreducible k-points): 4 s on 4 vCPUs (Intel Xeon).", "Together these used 11 vCPU-minutes."]}}